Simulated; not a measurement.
{"formula": "Ag3(PO4)2", "space_group": "P1", "property": "refractive index and optical absorption", "method": {"name": "r²SCAN by independent particles, moved to HSE06's gap, without excitons, local fields, phonons or spin–orbit coupling", "program": "dft", "known_error": "We have no test on magnets, and in our tests on 54 other crystals with direct gaps over 1.2 eV, it missed the refractive index measured below the gap by 3% on average."}, "notes": ["The onsets share the error of HSE06's gap. We have no test on such magnets, and in our tests on 44 magnetic insulators of 3d metals HSE06 missed the measured gap by 0.7 eV on average.", "The remaining notes are on the crystal's structure and ground state.", "r²SCAN can choose the wrong magnetic order, or give one to a crystal that really has none."], "caution": "Some of these results are doubtful; see the notes after them.", "values": {"refractive_index_at_long_wavelengths": 2.71, "electronic_permittivity": 7.33, "refractive_index_at_589_nm": 2.6, "refractive_index_at_589_nm_by_polarisation": {"at 13° from c": 2.41, "at 20° from a": 2.98, "at 15° from b": 2.51}, "birefringence_at_long_wavelengths": 0.508, "birefringence_at_589_nm": 0.576, "abbe_number": null, "onset_of_direct_absorption_at_1_per_μm_eV": 1.58, "onset_above_band_gap_eV": 0.17, "onset_of_direct_absorption_at_10_per_μm_eV": 1.6, "direct_absorption_at_589_nm_per_μm": 61, "efficiency_of_an_ideal_solar_cell_0.5_μm_thick_by_direct_absorption_percent": 26.7}, "structure": {"cell": {"a": 5.703, "b": 5.78, "c": 5.816, "alpha": 85.1, "beta": 83.94, "gamma": 84.74}, "sites": [["Ag", "1a", 0, 0, 0], ["Ag", "1a", 0.2454, 0.4762, 0.2244], ["Ag", "1a", 0.5534, 0.7105, 0.6893], ["P", "1a", 0.0397, 0.5059, 0.7184], ["P", "1a", 0.4972, 0.9719, 0.1852], ["O", "1a", 0.1399, 0.3511, 0.9226], ["O", "1a", 0.2566, 0.5985, 0.5587], ["O", "1a", 0.3047, 0.1059, 0.3354], ["O", "1a", 0.3547, 0.8181, 0.0328], ["O", "1a", 0.6415, 0.1354, 0.0147], ["O", "1a", 0.6655, 0.8057, 0.3203], ["O", "1a", 0.8876, 0.7202, 0.818], ["O", "1a", 0.8943, 0.3818, 0.5773]], "relaxed_in": "r²SCAN", "starting_structure": "a calculated one from the Materials Project"}, "ground_state": {"method": "r²SCAN", "program": "dft", "energy_above_hull_meV_per_atom": 92, "magnetic_order": "antiferromagnetic"}, "notes_on_the_results": {"notes": ["Every transition is moved up by 1.22 eV, which makes the least direct gap 1.58 eV, as in HSE06. The band gap in HSE06 is 1.41 eV, and without phonons nothing is absorbed between the two.", "The transition across r²SCAN's least direct gap is weak: its Kane energy 2|p|²/m is 0.11 eV, as a mean over polarisations. No transition at that point up to 3.0 eV higher has a mean Kane energy of 1 eV. But absorption is strong just above that gap, so the transition across the least direct gap doesn't describe the edge.", "The polarisations' onsets lie close together: their spread, from where one reaches 1 per μm to where all do, is 0.03 eV.", "Up to 9 eV, the mean ε₂, smoothed by 0.1 eV, has a peak of 15 at 1.8 eV.", "Light of 589 nm lies above the direct gap, so the index there is the real part of a complex one, which we haven't tested and which can change fast with the wavelength. The mean index doesn't rise from 656 nm to 486, where it is 3.06 and 1.94, so it has no Abbe number.", "Sunlight (AM1.5G) offers 32.6 mA/cm² above the band gap of 1.41 eV, of which a film 500 nm thick on a mirror, with no reflection at its front, absorbs 26.3 by direct transitions. With only the radiative loss of a perfect absorber with that gap, a film's efficiency would be 26.7%. That is as uncertain as the absorption near the edge.", "The shift exceeds the gap that it corrects, so the strength of the absorption near the edge is uncertain. Where that absorption is strong, the index is uncertain too, even at long wavelengths. In a magnet one shift for all transitions is crude, and those within an ion's own shell, which colour many such crystals, are missing. Local fields, which are strong in a molecule or a molecular ion, would lower the index most along its bonds, and can halve the birefringence.", "The remaining notes are on the crystal's structure and ground state.", "The crystal's relaxation began in space group R3 with 13 atoms in the primitive cell, and didn't keep that symmetry.", "Another structure of this formula, one built by analogy with a form of Cr₃P₂O₈, in space group P2_1/c, lies 70 meV per atom below the crystal.", "Without a U, the gap in r²SCAN of a compound with moments on an open d shell can be several times too narrow."]}, "run_times": {"this_property": ["HSE06 single point with band energies (26 atoms, 24 k-points, bands at 5 k-points, spin-polarised): 1.7 min on 16 vCPUs (AMD EPYC).", "r²SCAN single point with independent-particle optics (26 atoms, 324 k-points, 195 bands, k·p interpolation between the k-points, spin-polarised): 8.2 min on 16 vCPUs (AMD EPYC).", "r²SCAN single point with independent-particle optics (26 atoms, 324 k-points, 1 k-point for the optics, 31 empty bands, spin-polarised): 3.9 min on 16 vCPUs (AMD EPYC).", "Together these used 3.7 vCPU-hours."]}}